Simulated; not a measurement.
{"formula": "C8H10N4O2", "space_group": "P2_1/c", "property": "lattice thermal conductivity", "of": {"temperature_K": 300}, "method": {"name": "the phonons' Boltzmann equation with three-phonon, four-phonon and isotope scattering, and wave-like tunnelling between branches, on forces from r²SCAN+rVV10", "program": "The DFT code, phono3py 4.13 and FourPhonon 1.3, with our own scripts for the force constants", "known_error": "In our tests near 300 K, some in PBEsol, crystals that were too anharmonic for this method or had imaginary modes came out at 0.3 to 4 times the measured value."}, "notes": ["An element's sites are numbered in the order in which the structure lists them.", "Wavevectors q are in the reciprocal axes of the conventional cell.", "The remaining notes are on the crystal's structure and ground state.", "In a crystal of molecules, the gap in r²SCAN+rVV10 was typically 35 to 45% narrower than by G₀W₀ in our tests."], "caution": "Some of these results are doubtful; see the notes after them.", "values": {"conductivity_W_per_m_K": null}, "structure": {"cell": {"a": 8.345, "b": 4.943, "c": 10.39, "beta": 109.51}, "sites": [["C", "4e", 0.0158, 0.1645, 0.3969], ["C", "4e", 0.1188, 0.7013, 0.0552], ["C", "4e", 0.1367, 0.5379, 0.9513], ["C", "4e", 0.2789, 0.5787, 0.8992], ["H", "4e", 0.0244, 0.2933, 0.315], ["H", "4e", 0.2103, 0.6415, 0.6003], ["H", "4e", 0.2799, 0.194, 0.8313], ["H", "4e", 0.423, 0.0932, 0.2999], ["H", "4e", 0.4305, 0.0458, 0.0681], ["O", "4e", 0.495, 0.6849, 0.3729], ["N", "4e", 0.3121, 0.1128, 0.3186], ["N", "4e", 0.3611, 0.6932, 0.4283]], "relaxed_in": "r²SCAN+rVV10", "starting_structure": "a measured one from the Crystallography Open Database"}, "ground_state": {"method": "r²SCAN+rVV10", "program": "dft", "energy_above_hull_meV_per_atom": 283, "magnetic_order": "none"}, "notes_on_the_results": {"notes": ["The conductivity isn't settled, since the calculation gives its phonons a mean width of 11.3% of their frequencies, which is too wide for the method, whose limit is 8%. That width may be the method's error, since the crystal has stiff bonds, with phonons up to 3584 cm⁻¹, and where such bonds swing, as in a molecular ion, this method can overstate four-phonon scattering. Without four-phonon scattering, whose calculated rates are unsure once they are so high, the mean width would be 2.5%. The fitted force constants give no imaginary phonon.", "Much of the heat would pass by tunnelling between modes, which this method overestimates in a crystal of weakly bound layers, chains or molecules. The solution itself came to 1.61 W/(m K), as a mean over directions. That and the figures below may be far off, and count as no values. In our tests, crystals that were too anharmonic mostly came out at 0.4 to 0.9 times their measured conductivities, but CuI at 4 times. The force constants were fitted to the forces in 70 randomly displaced supercells, with Born charges found by perturbation theory with r²SCAN.", "By direction, the solution came to 2.07 W/(m K) along a, 1.82 along b and 1.23 along c, and its principal values are 0.88, 1.82 and 2.13. The lowest lies 12° from the normal to a and b. The lowest isn't settled, since much of it is tunnelling between modes, which this method overestimates across weakly bound layers or chains. The middle principal value, 1.82, may be too high, since 64% of it is tunnelling between modes, which this method overestimates across weakly bound chains or molecules.", "The heat capacity is 1.85 MJ/(m³ K). In displacements as large as classical thermal motion's, the cubic forces are 12% of the harmonic ones. The strongest bonds set that figure, which says little of a loosely held atom. Over all the modes, most of which carry little heat, the phonons' widths are on average 11.3% of their frequencies, and would be 2.5% without four-phonon scattering. Four-phonon collisions make 30% of the scattering of those that carry the heat.", "Half of the heat is carried by phonons below 48 cm⁻¹, and nine tenths below 257, in a spectrum that reaches 3584 and whose widest gap runs from 1679 to 3172. Half is carried by free paths of over 7.0 nm, in modes that hold 0.91% of the heat capacity. Half is carried by phonons that are faster than 2.3 km/s, and half by those that live longer than 3.1 ps. These medians follow whichever modes still carry the heat, so more scattering can raise them.", "By frequency, in steps of 50 cm⁻¹ from zero, the shares of the heat are 53, 26, 5, 3, 2 and 6%, with 4% above 300. By branch, counted from the lowest at each wavevector, the first 6 carry 12, 29, 22, 4, 7 and 3%, and the other 138 together 24%.", "These are the 8 modes with the largest shares of the heat on this mesh of 105 wavevectors, each with its number of equivalent wavevectors, its frequency, speed and lifetime, and their joint share: branch 3 at q = (0, 1/7, 0), ×2, 43 cm⁻¹, 4.0 km/s, 6.6 ps, 6.1%; branch 2 at q = (1/5, 1/7, 0), ×4, 40 cm⁻¹, 3.2 km/s, 5.8 ps, 5.5%; branch 3 at q = (0, 0, 1/3), ×2, 42 cm⁻¹, 4.9 km/s, 3.2 ps, 5.0%; branch 2 at q = (2/5, 0, −1/3), ×2, 38 cm⁻¹, 2.8 km/s, 11 ps, 3.7%; branch 2 at q = (0, 1/7, 0), ×2, 31 cm⁻¹, 2.5 km/s, 8.6 ps, 3.0%; branch 1 at q = (1/5, 1/7, 0), ×4, 25 cm⁻¹, 2.6 km/s, 4.6 ps, 2.9%; branch 2 at q = (1/5, 0, −1/3), ×2, 28 cm⁻¹, 2.6 km/s, 5.9 ps, 2.6%; branch 5 at q = (1/5, 0, −1/3), ×2, 76 cm⁻¹, 4.9 km/s, 1.6 ps, 2.5%. The modes nearest Γ also stand for the longer waves that the mesh misses, so their shares, and those of the lowest frequencies, depend on the mesh. The four-phonon rates are sampled at random, so the lifetime and share of a mode that is scattered mostly that way can be far off.", "It would be 30% higher without four-phonon scattering, the same with one isotope of each element, and the same by relaxation times, which treat every collision as resisting the flow. Tunnelling between modes gives 61% of it, or 0.99 W/(m K), which is left out of the shares of the heat above. Our own correction for the longest sound waves, which phono3py's mesh samples poorly, gives 7% of the conductivity. In grains of 100 nm, whose walls scatter every phonon, it is 1.55 W/(m K), or 96% as much. That includes 0.99 W/(m K) of tunnelling, which was calculated again with the walls' scattering added to the modes' widths. Of the heat in those grains, tunnelling aside, half is carried below 51 cm⁻¹ and nine tenths below 261, and the lowest three branches carry 59%. Tunnelling isn't calculated again for the mean values without four-phonon scattering and with one isotope of each element, but is held at 0.99 W/(m K).", "By the fitted force constants, the lowest optical mode at Γ is 55 cm⁻¹, moving the atoms mostly along b, with 59% of its kinetic energy on C (17% on C2 and 16% on C1), 24% on N (13% on N2 and 10% on N1) and 12% on O; and the lowest mode of the waves that double the cell, at q = (1/2, 0, 0), is 30 cm⁻¹, with 38% of its kinetic energy on N (21% on N1 and 16% on N2), 31% on O and 23% on C (11% on C4). Under 40 cm⁻¹ the fit can be off by tens of cm⁻¹, and can hide a weak instability. A mode can be low because its atoms are heavy, so these shares needn't show which atom is held most loosely.", "At 300 K its phonons are strongly damped. Heat then also shifts their frequencies, which is left out, and can change the value by a third or more. The widths and the four-phonon share may be too high, and the conductivity too low, since the crystal has stiff bonds, with phonons up to 3584 cm⁻¹, and where such bonds swing, as in a molecular ion, this method can overstate four-phonon scattering. Hydrogen's zero-point motion is large, and its effect on the force constants is left out. In our test, r²SCAN gave LiH 1.5 times its measured conductivity, and NaH 3 times a pressed pellet's.", "In its harmonic spectrum, by frozen waves, a mode at Γ or on the zone's boundary is too soft, beside the calculation's noise, to be sure of its frequency or that it's real.", "The remaining notes are on the crystal's structure and ground state.", "Its volume ends 6% smaller than in the measured structure from which it began. The calculation leaves out thermal and zero-point expansion."]}, "run_times": {"this_property": ["Drawing of randomly displaced supercells: 11 s on 4 vCPUs (Intel Xeon).", "r²SCAN+rVV10 single point, 74 runs: from 5 s (144 atoms, 4 k-points) to 44 s (240 atoms, 4 k-points) on 16 vCPUs, summing to 20 min.", "r²SCAN DFPT permittivity and Born charges with their ground state (48 atoms, 36 k-points, further k-points of its own for the field's response): 28 s on 16 vCPUs (Intel Xeon).", "phono3py and FourPhonon, phonon Boltzmann transport with three-phonon scattering and randomly sampled four-phonon processes, after a fit of force constants to given forces (48 atoms, 105 three-phonon q-points): 36 min on 16 vCPUs (AMD EPYC).", "Together these used 15 vCPU-hours."]}}